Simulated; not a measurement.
{"formula": "TlSb3S5", "space_group": "P2_1/c", "property": "orbital make-up of the electronic states", "method": {"name": "r²SCAN+rVV10, with Löwdin's projections of the states", "program": "our DFT code", "known_error": "In our tests on 61 crystals, our DFT code and VASP agreed within 0.05 eV on a centre and 1 point on a share nine times in ten, but another choice of orbitals often changes a share by 10 to 60% of itself, and typically moves a centre by 0.1 eV, or by 0.3 for an early metal's d and 0.7 for a metal's p."}, "notes": ["Our DFT code projects the states on free atoms' orbitals, made orthogonal by Löwdin's method, and our own script averages over energy, so counts and shares are approximate.", "A shell's centre is the mean energy of the middle 80% of its filled states, over all its element's atoms, and its marks are the means around their 10% and 90% points. Its count includes its share of the bonds, so a formally empty shell has one too.", "Energies are from the valence-band top, and states are counted down to −17 eV. A shell may have gaps between its marks, so its centre is a mean and needn't be a level. Weight in a distant band can pull a mark far out, and the centre too.", "The shares of the highest filled and the lowest empty state are means over any states that are degenerate with them. Those within 0.3 eV can differ, since a flatter band nearby can outweigh that state.", "The rest of the states lies in shells that aren't named, such as most elements' outer s, or in no orbital, as between the atoms.", "These states are calculated without spin–orbit coupling, which would split Sb 5p and Tl 6p.", "The remaining notes are on the crystal's structure and ground state.", "The gap in r²SCAN+rVV10 is typically 20 to 30% too narrow, by our tests."], "values": {"filled_shells": {"Tl 6s": {"electrons_per_atom": 1.9, "centre_eV": -3.92, "lower_mark_eV": -5.6, "upper_mark_eV": -0.6}, "Tl 6p": {"electrons_per_atom": 1.0, "centre_eV": null, "lower_mark_eV": null, "upper_mark_eV": -0.9}, "Sb 5s": {"electrons_per_atom": 1.8, "centre_eV": -8.14, "lower_mark_eV": -13.6, "upper_mark_eV": -1.3}, "Sb 5p": {"electrons_per_atom": 2.4, "centre_eV": null, "lower_mark_eV": null, "upper_mark_eV": -1.2}, "S 3p": {"electrons_per_atom": 4.6, "centre_eV": -2.39, "lower_mark_eV": -5.8, "upper_mark_eV": -0.5}}, "shares_within_0.3_eV_of_the_valence_band_top_percent": {"S 3p": 72, "Sb 5s": 10, "Sb 5p": 7, "Tl 6s": 6, "Tl 6p": 1, "the rest": 2}, "shares_within_0.3_eV_of_the_conduction_band_bottom_percent": {"Sb 5p": 47, "S 3p": 24, "Tl 6p": 11, "Sb 5s": 5, "Tl 6s": 1, "the rest": 12}, "shares_of_the_highest_filled_state_percent": {"S 3p": 68, "Tl 6s": 12, "Sb 5s": 12, "Sb 5p": 5, "the rest": 2}, "shares_of_the_lowest_empty_state_percent": {"Sb 5p": 42, "S 3p": 28, "Tl 6p": 14, "Sb 5s": 6, "Tl 6s": 1, "the rest": 9}}, "structure": {"cell": {"a": 7.247, "b": 15.568, "c": 8.985, "beta": 113.73}, "sites": [["Tl", "4e", 0.0096, 0.231, 0.0373], ["Sb", "4e", -0.0018, 0.0062, 0.2817], ["Sb", "4e", 0.4742, 0.5957, 0.1098], ["Sb", "4e", 0.4962, 0.1311, 0.9321], ["S", "4e", 0.2221, 0.0615, 0.6071], ["S", "4e", 0.2181, 0.6264, 0.8348], ["S", "4e", 0.2496, 0.053, 0.0041], ["S", "4e", 0.2943, 0.661, 0.2609], ["S", "4e", 0.3149, 0.2288, 0.3891]], "relaxed_in": "r²SCAN+rVV10", "starting_structure": "a measured one from the Crystallography Open Database"}, "ground_state": {"method": "r²SCAN+rVV10", "program": "our DFT code", "energy_above_hull_meV_per_atom": 0, "magnetic_order": "none"}, "notes_on_the_results": {"notes": ["Part of Tl 6p lies far down, among the s bands, which pull its lower mark down to −13.4 eV, and can pull its centre too, which comes out at −4.61 eV, so neither is given as a value.", "Part of Sb 5p lies far down, among the s bands, which pull its lower mark down to −12.0 eV, and can pull its centre too, which comes out at −4.16 eV, so neither is given as a value."]}, "run_times": {"this_property": ["Our DFT code, r²SCAN+rVV10 single point with density of states (36 atoms, 36 k-points, 252-point k-mesh for the density of states): 3.4 min on 16 vCPUs (AMD EPYC)."]}}